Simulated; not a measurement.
{"step": "SiH4* + F* → SiH3* + HF*", "covered_by": "F*, 14 in the cell, or 13.6 a nm²", "face": "Ir(111)", "about": "Part of a network of reactions for the thermal atomic layer deposition of Ir on itself. The slab was cut from the crystal at rev-vdW-DF2's lattice (a = 3.859 Å), and is 11.1 Å thick, with its lowest 67% of atoms held. In rev-vdW-DF2's tests of this slab with Cl, CO and an adatom, a finer k-mesh than the energies' moved an energy of adsorption by up to 0.02 eV (1.0%), a wider cell (where the site was the same) by 0.05 eV (2.3%), and more held layers by 0.06 eV (2.9%), where the percentages are of those energies' mean size.", "method": "Plane-wave PAW DFT in our DFT code. rev-vdW-DF2 made the structures and vibrations, from starts that learned potentials proposed, and r²SCAN+rVV10, optB88-vdW and RPBE are single points on those structures. optB88-vdW is close kin to rev-vdW-DF2, so their agreement shows little. RPBE has no dispersion, so it binds large fragments too weakly, to the slab and to each other. A star marks what is adsorbed. Energies are electronic, with no zero-point energy unless they say so. PET-MAD ran with D3 dispersion. The slab is Ir96, with its lowest 64 atoms held, in a cell of 1.03 nm² by 32.5 Å, with a dipole correction. Its k-mesh is 2×2 shifted for structures and 3×3 shifted for energies, which are extrapolated from a Gaussian smearing of 0.2 eV. Each energy had a search for lower electronic states. rev-vdW-DF2's also tested for a magnet, and the other methods have spin only where it found one. In a bond or a structure the slab's atoms are marked (s) and the layer's (l), and z is from the slab's highest atom under the layer alone. Atoms count as bonded within 1.22 times the sum of their covalent radii plus 0.1 Å, and hollows of different stacking aren't told apart. Wavenumbers are with the slab held still, so by the reduced mass the stretch of a bond to one of its atoms is too low, by up to about half where that atom is much the lighter. The layer is held still too, so the stretch of a heavy atom's bond to one of its light atoms can be several times too low. The layer's copies are spectators, and whatever the equation names is added to them. Every structure has that same count, which stay whole on the slab but are arranged anew, and its energy is taken against the layer alone, as its own search arranged it, which needn't be the lowest way. What is added can squeeze the spectators into the rest of a small cell, which can cost more than on a wide face at this coverage. Only a metal atom that is added, bare or in a complex, may bond to spectators, and not if one of its ligands is their like. Any other bond to one counts as another species, and so as another step. Whether such a layer would form, or last at a process's temperature, isn't tested here. Each reactant and product is at its lowest found, in a cell of its own with the whole layer. But SiH4* was sought by landing the free molecule, so a lower form may lie behind a barrier. A path may pass through such a form, and the values still count from the given one.", "the_layer_alone_in_rev-vdW-DF2": {"copies_by_their_bonds": {"F to 1 Ir": 14}}, "search": "The learned potential PET-MAD began 36 scans and 80 guesses with the bonds half made, and refined the lowest.", "known_errors": ["Against 15 barriers of small molecules on Ru, Rh, Ir and NiAl, derived from measurements (three are those of functionals that match molecular beams, one of them RPBE), the mean absolute error was 0.41 eV (46% of the mean size) in rev-vdW-DF2, 0.50 (55%) in r²SCAN+rVV10, 0.35 (39%) in optB88-vdW and 0.16 (18%) in RPBE. On average rev-vdW-DF2 put the 7 from the gas 0.56 eV (77%) too low, the 5 splittings on the surface 0.29 eV (31%) too low and the 3 recombinations 0.28 eV (22%) too high. In rev-vdW-DF2, 29 differences between them of over 0.2 eV (0.87 on average) were 58% off, and 86% had the right sign. So rev-vdW-DF2 missed our pass mark (0.2 eV and 25%, with differences under 50% off and 85% right in sign). RPBE met it. Trends between faces are barely tested. No measured case had a halogen, a precursor or a large ligand, or was on Mo or a silicide.", "That check is of clean faces. Among spectators only two values were checked, water's binding among O on Ru and CO's barrier to burning among O on Rh (with 0.44 of a layer, against the measured 0.5), and the mean absolute error was 0.18 eV (20% of the mean size) in rev-vdW-DF2, 0.33 (37%) in r²SCAN+rVV10, 0.18 (21%) in optB88-vdW and 0.27 (30%) in RPBE. These are too few for a pass.", "A lower arrangement may exist. A fragment that is no step's reactant has seldom had such a start.", "Of 161 random states and tops on covered faces, a search twice as long from another seed found one lower by over 0.1 eV for 29 (18%), by 1.12 eV at most, and only a higher one for 25. It found one for 1 of the 2 that had none.", "In 14 random cases with no spin in the narrower cells, VASP's r²SCAN+rVV10 gave the saddles' heights over their two ends within 0.008 eV of this program's on average (1.0% of their mean size), and 0.04 eV at worst."], "outcome": "Its barrier is unknown, which doesn't show that the step is slow. The search with the potential found no path from these reactants to these products. That may mean that the layer leaves it no room or reacts with it, or only that the search failed.", "notes": ["SiH3* has no energy on this layer, as no state was found in which both stay whole, with no bond between them that would count as another species."], "doubts": ["Some of these results are doubtful; see the notes after them."], "notes_on_the_results": {"doubts": ["In rev-vdW-DF2 1 of 3 starts of SiH4* didn't stay as they were. The lowest of those became SiH2* + 2 H*, 3.34 eV below the given state, which may be short-lived.", "On PET-MAD 8 of 56 starts of SiH4* broke up, so it may split where it reaches the slab, as most of those starts put it in a ready hole in the layer. Its state is only the lowest that stayed whole."]}, "run_times": ["a search for a fragment's layers with the learned potential PET-MAD (118 atoms): 2,085 s on 16 vCPUs (AMD EPYC).", "anneals by molecular dynamics, and relaxations with a learned potential, and not DFT (110 atoms): 94 s on one shared H100.", "relaxations with a learned potential, and not DFT (110 atoms): 1 s on one shared H100.", "rev-vdW-DF2 relaxation of a slab in our DFT code, 4 runs (110 atoms): 66 to 93 s each on 16 vCPUs (AMD EPYC).", "rev-vdW-DF2 single point on a slab in our DFT code, with a search for lower electronic states (110 atoms): 434 s on 16 vCPUs (AMD EPYC).", "a search for a fragment's poses with the learned potential PET-MAD (101 atoms): 198 s on 16 vCPUs (AMD EPYC).", "a search for a fragment's poses among spectators with the learned potential PET-MAD (115 atoms): 721 s on 16 vCPUs (AMD EPYC).", "a search for a step's saddles with the learned potential PET-MAD (116 atoms): 1,448 s on 16 vCPUs (AMD EPYC)."]}